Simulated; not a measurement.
{"formula": "Ba2In6Sn", "space_group": "P-3m1", "property": "plasma frequency and Fermi velocity", "method": {"name": "r²SCAN", "program": "The DFT code and BoltzTraP2 26.3.1", "known_error": "In our tests on 28 metals, its plasma frequencies missed the measured ones by 13% in the median and were mostly too high, most of all in the magnets Fe and FeSn, at 1.7 and 2.6 times the measured."}, "notes": ["BoltzTraP2 interpolated the bands from 4970 irreducible k-points. The sums over the Fermi surface are at 300 K, without spin–orbit coupling. The plasma frequency is Drude's, unscreened. All electrons are taken to have one mean free path λ, which isn't calculated. Correlations that make electrons heavier are left out."], "structure": {"cell": {"a": 6.853, "c": 6.687}, "sites": [["Ba", "2d", "1/3", "2/3", 0.1435], ["In", "6i", 0.1786, 0.8214, 0.661], ["Sn", "1a", 0, 0, 0]], "relaxed_in": "r²SCAN", "starting_structure": "a calculated one from the Alexandria database"}, "values": {"plasma_frequency_eV": 3.76, "rms_fermi_velocity_1e5_m_per_s": 6.23, "resistivity_times_mean_free_path_1e-16_ohm_m2": 23.6, "lowest_plasma_frequency_eV": 2.89, "highest_plasma_frequency_eV": 4.13, "resistivity_times_mean_free_path_along_best_axis_1e-16_ohm_m2": 20.0, "resistivity_times_mean_free_path_along_worst_axis_1e-16_ohm_m2": 36.7}, "ground_state": {"method": "r²SCAN", "program": "dft", "energy_above_hull_meV_per_atom": 73, "magnetic_order": "none"}, "notes_on_the_results": {"notes": ["The plasma frequency is 4.13 eV in the ab plane and 2.89 along c, with a root mean square of 3.76. On their own k-mesh, these sums have 0.42 states per eV and atom at the Fermi level.", "The resistivity times λ is 20.0 × 10⁻¹⁶ Ω m² in the ab plane and 36.7 along c, with a harmonic mean of 23.6."]}, "run_times": {"this_property": ["r²SCAN single point with band energies (9 atoms, 180 k-points, bands at 42 k-points): 15 s on 4 vCPUs (AMD EPYC).", "r²SCAN single point with band energies, 11 runs (9 atoms, 180 k-points): from 9 s (bands at 100 k-points) to 76 s (bands at 2,485 k-points) on 16 vCPUs (AMD EPYC), summing to 5.7 min.", "BoltzTraP2, band interpolation and Boltzmann transport, 5 runs (9 atoms, 5 bands): from 2 s (42 irreducible k-points) to 22 s (1,843 irreducible k-points) on 4 vCPUs (AMD EPYC), summing to 41 s.", "BoltzTraP2, band interpolation and Boltzmann transport (9 atoms, 5 bands, 4,970 irreducible k-points): 1.7 min on 32 vCPUs (AMD EPYC).", "Together these used 2.5 vCPU-hours."]}}